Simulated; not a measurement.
{"formula": "BaAuP", "space_group": "P2_13", "property": "spin–orbit splittings at the band edges", "method": {"name": "r²SCAN with spin–orbit coupling", "program": "dft", "known_error": "In our tests on 11 semiconductors with no atom heavier than tellurium, r²SCAN's split-off energies were typically 5% under the measured ones (in Carrier and Wei, arXiv:cond-mat/0403409), while its gaps are usually too narrow, and its spin splittings have had only one test against measurement (Sakano et al., arXiv:1205.3005)."}, "notes": ["The bands, and so the gap, were made self-consistent with spin–orbit coupling, with no atom moved.", "Coordinates of k are in the reciprocal axes of the conventional cell.", "The remaining notes are on the crystal's structure and ground state.", "With spin–orbit coupling a gap in r²SCAN+rVV10 is usually too narrow, so it needn't be nearer the real one than the gap without."], "caution": "The crystal's structure or ground state is in some doubt; see the notes after the results.", "structure": {"cell": {"a": 6.736}, "sites": [["Ba", "4a", 0.0928, 0.0928, 0.0928], ["Au", "4a", 0.3966, 0.3966, 0.3966], ["P", "4a", 0.8138, 0.8138, 0.8138]], "relaxed_in": "r²SCAN+rVV10", "starting_structure": "a calculated one from the Alexandria database"}, "values": {"r²SCAN_gap_without_the_coupling_eV": 0.78, "r²SCAN_gap_with_the_coupling_eV": 0.6, "valence_top_at": "near k = (0.4, 0.37, 0)", "conduction_bottom_at": "near k = (0.46, 0, 0)", "valence_spin_splitting_meV": 130, "conduction_spin_splitting_meV": 85, "conduction_spin_splitting_coefficient_α_eV_Å": 1.1}, "ground_state": {"method": "r²SCAN+rVV10", "program": "dft", "energy_above_hull_meV_per_atom": 59, "magnetic_order": "none"}, "notes_on_the_results": {"notes": ["Without the coupling, neither edge is a threefold level that lies clear of the other bands, so no split-off energy is given.", "Spins at the valence edge: the band's two branches lie 126 meV apart. The edge lies 0.152 Å⁻¹ from M, where time reversal makes them meet, and 75 meV higher than the band there. At M the level is fourfold, or nearly, so no one linear coefficient describes it. In the directions that were tried, a step of 0.004 Å⁻¹ parts the two levels nearest the gap as an α of up to 0.23 eV Å would, which doesn't count.", "Spins at the conduction edge: the band's two branches lie 85 meV apart. The edge lies 0.039 Å⁻¹ from X, where time reversal makes them meet, and 22 meV lower than the band there. Near X they part by 2αk, with a linear coefficient α of 1.15 eV Å along [1 0 0] and next to nothing across it. The two branches carry next to no spin.", "The remaining notes are on the crystal's structure and ground state.", "The crystal lies 59 meV per atom above another structure of this formula, one from the Materials Project in space group P6_3/mmc.", "At its size, the gap in r²SCAN+rVV10 is typically 20 to 40% too narrow, by our tests, and can be under half the real one."]}, "run_times": {"this_property": ["r²SCAN single point, 2 runs (12 atoms): 10 s (32 k-points) and 18 s (128 k-points) on 4 vCPUs (Intel Xeon).", "r²SCAN single point with band energies, 3 runs (12 atoms, 5×5×5 k-mesh): from 25 s (bands at 14 k-points) to 36 s (bands at 35 k-points) on 4 vCPUs (Intel Xeon), summing to 91 s.", "r²SCAN+SOC single point with band energies (12 atoms, 54 k-points, with a search for the band edges over many further k-points): 26 s on 16 vCPUs (AMD EPYC).", "Together these used 15 vCPU-minutes."]}}